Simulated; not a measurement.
{"formula": "C4H4Li2O6", "space_group": "C222_1", "property": "electric field gradients and quadrupole couplings", "method": {"name": "r²SCAN+rVV10", "program": "dft", "known_error": "In our tests on 74 crystals, 83 quadrupole couplings of various elements lay typically 10% from the measured ones, and within 25% four times in five, though small ones can be far off."}, "notes": ["The gradients are for atoms at rest. Vzz is the tensor's principal value of largest size. A coupling is the size of eQVzz/h, for the isotope's tabulated quadrupole moment Q (Stone, IAEA, INDC(NDS)-0833, 2021). A site's number counts its element's sites in the structure's order.", "Our tests had no ²H. Where water or a CH₃, NH₃ or NH₄ group turns, a measured coupling is an average, and can be far smaller.", "The remaining notes are on the crystal's structure and ground state.", "Another structure of this formula may hold other molecules, as an isomer does, and then isn't a form of the same compound.", "The gap in r²SCAN+rVV10 is typically 20 to 30% too narrow, by our tests."], "caution": "Some of these results are doubtful; see the notes after them.", "values": {"sites": {"Li": {"Vzz_1e21_V_per_m2": -0.102, "asymmetry": 0.84, "Vzz_axis": "at 45° to its shortest bond (to O)", "isotope": "7Li", "quadrupole_coupling_size_MHz": 0.098, "highest_NQR_line_MHz": 0.055}, "H1": {"Vzz_1e21_V_per_m2": 2.56, "asymmetry": 0.07, "isotope": "2H", "quadrupole_coupling_size_MHz": 0.177, "highest_NQR_line_MHz": 0.136}, "H2": {"Vzz_1e21_V_per_m2": 2.9, "asymmetry": 0.2, "isotope": "2H", "quadrupole_coupling_size_MHz": 0.201, "highest_NQR_line_MHz": 0.16}, "C1": {"Vzz_1e21_V_per_m2": 3.25, "asymmetry": 0.43}, "C2": {"Vzz_1e21_V_per_m2": 4.17, "asymmetry": 0.34}, "O1": {"Vzz_1e21_V_per_m2": -12.3, "asymmetry": 0.65, "isotope": "17O", "quadrupole_coupling_size_MHz": 7.64, "highest_NQR_line_MHz": 2.14}, "O2": {"Vzz_1e21_V_per_m2": -12.8, "asymmetry": 0.54, "isotope": "17O", "quadrupole_coupling_size_MHz": 7.93, "highest_NQR_line_MHz": 2.26}, "O3": {"Vzz_1e21_V_per_m2": 15.9, "asymmetry": 0.96, "isotope": "17O", "quadrupole_coupling_size_MHz": 9.81, "highest_NQR_line_MHz": 2.61}}}, "structure": {"cell": {"a": 5.544, "b": 9.076, "c": 11.794}, "sites": [["Li", "8c", 0.0937, 0.2062, 0.0679], ["H", "8c", 0.0799, 0.4174, 0.8399], ["H", "8c", 0.1355, 0.077, 0.6475], ["C", "8c", 0.027, 0.4709, 0.1852], ["C", "8c", 0.2056, 0.4296, 0.3763], ["O", "8c", 0.119, 0.0163, 0.1345], ["O", "8c", 0.2097, 0.3113, 0.4321], ["O", "8c", 0.21, 0.369, 0.1556]], "relaxed_in": "r²SCAN+rVV10", "starting_structure": "a measured one from the Crystallography Open Database"}, "ground_state": {"method": "r²SCAN+rVV10", "program": "dft", "energy_above_hull_meV_per_atom": 134, "magnetic_order": "none"}, "notes_on_the_results": {"notes": ["Where the asymmetry is near 1, Vzz's sign and axis say little.", "The remaining notes are on the crystal's structure and ground state.", "Another structure of this formula, a measured one (COD 4508049) in space group P2_1/c, lies 10 meV per atom below the crystal."]}, "run_times": {"this_property": ["r²SCAN+rVV10 single point with electric field gradients (32 atoms, 120 k-points): 10 s on 16 vCPUs (AMD EPYC)."]}}